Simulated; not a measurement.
{"formula": "Co4GaAl3", "space_group": "Pmmm", "property": "plasma frequency and Fermi velocity", "method": {"name": "r²SCAN", "program": "The DFT code and BoltzTraP2 26.3.1", "known_error": "In our tests on 28 metals, its plasma frequencies missed the measured ones by 13% in the median and were mostly too high, most of all in the magnets Fe and FeSn, at 1.7 and 2.6 times the measured."}, "notes": ["BoltzTraP2 interpolated the bands from 936 irreducible k-points. The sums over the Fermi surface are at 300 K, without spin–orbit coupling. The plasma frequency is Drude's, unscreened. All electrons are taken to have one mean free path λ, which isn't calculated. Correlations that make electrons heavier are left out.", "These are the figures of the magnetic order that is given, and can change much with that order.", "The remaining notes are on the crystal's structure and ground state.", "r²SCAN can give a metal moments that are too large, or that the real one lacks, and can choose the wrong order."], "values": {"plasma_frequency_eV": 4.05, "rms_fermi_velocity_1e5_m_per_s": 6.14, "resistivity_times_mean_free_path_1e-16_ohm_m2": 20.0, "lowest_plasma_frequency_eV": 3.61, "highest_plasma_frequency_eV": 4.52, "resistivity_times_mean_free_path_along_best_axis_1e-16_ohm_m2": 15.5, "resistivity_times_mean_free_path_along_worst_axis_1e-16_ohm_m2": 26.2, "spin_polarisation_of_current_percent": 0}, "structure": {"cell": {"a": 2.899, "b": 3.974, "c": 7.951}, "sites": [["Co", "1a", 0, 0, 0], ["Co", "1c", 0, 0, 0.5], ["Co", "2r", 0, 0.5, 0.25], ["Ga", "1f", 0.5, 0.5, 0], ["Al", "1h", 0.5, 0.5, 0.5], ["Al", "2s", 0.5, 0, 0.2519]], "relaxed_in": "r²SCAN", "starting_structure": "a calculated one from the Alexandria database"}, "ground_state": {"method": "r²SCAN", "program": "dft", "energy_above_hull_meV_per_atom": 0, "magnetic_order": "ferrimagnetic", "kind_of_order_is_decided_in_this_method": false}, "notes_on_the_results": {"notes": ["The plasma frequency is 4.52 eV along a, 3.97 along b and 3.61 along c, with a root mean square of 4.05.", "The resistivity times λ is 15.5 × 10⁻¹⁶ Ω m² along a, 21.2 along b and 26.2 along c, with a harmonic mean of 20.0.", "The mean plasma frequency is 2.87 eV for the spin of the positive moments and 2.86 eV for the spin of the negative moments, which add in squares. In these sums the two spins have 0.10 and 0.10 states per eV and atom, with root-mean-square velocities of 6.15 and 6.13 × 10⁵ m/s. With one relaxation time, the current's spin polarisation is 0%."]}, "run_times": {"this_property": ["r²SCAN single point with band energies, 6 runs (8 atoms, 936 k-points, spin-polarised): from 11 s (bands at 150 k-points) to 14 s (bands at 468 k-points) on 16 vCPUs (AMD EPYC), summing to 78 s.", "BoltzTraP2, band interpolation and Boltzmann transport, 3 runs (8 atoms, 12 bands): from 8 s (150 irreducible k-points) to 15 s (936 irreducible k-points) on 4 vCPUs (AMD EPYC), summing to 34 s.", "Together these used 23 vCPU-minutes."]}}